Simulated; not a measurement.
{"formula": "Cs2NaSmCl6", "space_group": "Fm-3m", "property": "band gap under pressure", "method": {"name": "r²SCAN+rVV10, from cells of slightly less and more volume with the shape and atoms relaxed, at 0 K", "program": "our DFT code", "known_error": "In our tests of r²SCAN on nine mostly stiff crystals without moments, the gap's dE/d ln V was on average 1.0 eV from the measured one and its dE/dP 7 meV per GPa, though a soft crystal's error per GPa can be many times that; none of those tests used our PAW files with 4f in the core."}, "notes": ["With 4f held in the core, the band edges are those of the other electrons, and the real crystal may have a 4f level between them.", "The remaining notes are on the crystal's structure and ground state.", "Sm is calculated as trivalent, with its 4f electrons held in the core, so their moment and levels are left out. Its PAW file is pslibrary's, regenerated with an added f projector that was set by agreement with VASP.", "Sm's empty 4f level may really lie below the conduction band, and narrow the gap.", "The gap in r²SCAN+rVV10 is usually too narrow, unless a real 4f level lies inside it."], "caution": "Some of these results are doubtful; see the notes after them.", "structure": {"cell": {"a": 10.742}, "sites": [["Cs", "8c", 0.25, 0.25, 0.25], ["Na", "4a", 0, 0, 0], ["Sm", "4b", 0.5, 0.5, 0.5], ["Cl", "24e", 0.2511, 0, 0]], "relaxed_in": "r²SCAN+rVV10", "starting_structure": "a calculated one from the Materials Project"}, "values": {"gap_slope_with_pressure_meV_per_GPa": -10.3, "gap_slope_with_log_volume_eV": 0.25, "least_direct_gap_slope_with_log_volume_eV": 0.25, "hydrostatic_bulk_modulus_GPa": 24.0}, "ground_state": {"method": "r²SCAN+rVV10", "program": "our DFT code", "energy_above_hull_meV_per_atom": 0, "band_gap_eV": 5.52, "magnetic_order_without_4f_moments": "none"}, "notes_on_the_results": {"notes": ["With 2% less and more volume (steps of 0.02 in ln V), and the shape and atoms relaxed, the pressure changes by +0.51 and −0.45 GPa, which is a bulk modulus of 24.0 GPa.", "The r²SCAN+rVV10 gap changes by −5 meV when squeezed and by +5 meV when stretched, so dE/d ln V is 0.25 eV and dE/dP is −10.3 meV per GPa.", "The gap stays direct, so the least direct gap has nearly the same slope.", "A slope of under 1 eV in the volume is within the method's error, so even its sign is unsure."]}, "run_times": {"this_property": ["Our DFT code, r²SCAN+rVV10 relaxation in a fixed cell, 3 runs (10 atoms, 5×5×5 k-mesh): from 6 s (2 steps) to 12 s (3 steps) on 16 vCPUs (AMD EPYC), summing to 27 s.", "Our DFT code, r²SCAN+rVV10 single point with band energies, 3 runs (10 atoms, 3×3×3 k-mesh, bands at 8 k-points): 5 to 6 s each on 4 vCPUs (AMD EPYC), summing to 17 s.", "Together these used 8.3 vCPU-minutes."]}}